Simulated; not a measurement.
{"formula": "Ba5Bi3O11", "space_group": "Amm2", "property": "magnetic ground state among collinear orders", "method": {"name": "r²SCAN", "program": "dft", "known_error": "On oxides and halides that come out as metals without a U in our tests, it told rightly whether a magnet has a net moment or is an antiferromagnet in 25 of 44, and gave moments to 32 of 38 that have no magnetic order. Its competing phases and elements may have used any of our builds. Put on one zero, their energies agreed within 0.13 meV per atom in nine of ten, but about one magnetic run in fifty ended in another state."}, "notes": ["The moments are spins alone, and a site's is that within a sphere whose radius is about 0.4 of its atom's shortest bond.", "A label such as Bi1 counts that element's sites, in the structure's order.", "The values with spin–orbit coupling rest on a further run, with no atom moved and the spins started along c. All the others leave it out.", "Without a U, r²SCAN can turn an insulating oxide or halide with moments into a metal.", "r²SCAN can give a metal moments that are too large, or that the real one lacks, and can choose the wrong order."], "caution": "Some of these results are doubtful; see the notes after them.", "values": {"magnetic_order": "antiferromagnetic", "kind_of_order_is_decided_in_this_method": true, "net_moment_μB_per_formula_unit": 0.0, "site_moments_μB": {"Bi1": [0.06, -0.06], "O1": [0.11, -0.11], "O4": [0.05, -0.05], "O6": [0.16, -0.16]}, "with_spin_orbit": {"sizes_of_spin_moments_μB": {"O": {"from": 0.0, "to": 0.16}}}, "without_it_on_the_same_k_points": {"sizes_of_spin_moments_μB": {"O": {"from": 0.0, "to": 0.16}}}, "list_of_orders": [{"order": "the ground state's order (spins opposed in all of the O1–O6 pairs at 2.80 Å and all of the O1–O1 pairs at 9.13 Å)", "energy_meV_per_magnetic_atom": -5.0}, {"order": "parallel spins", "energy_meV_per_magnetic_atom": 0}, {"order": "spins opposed in all of the O1–O6 pairs at 2.80 Å and none of the O1–O1 pairs at 9.13 Å", "energy_meV_per_magnetic_atom": 0.3}]}, "structure": {"cell": {"a": 9.127, "b": 8.747, "c": 8.791}, "sites": [["Ba", "2a", 0, 0, 0], ["Ba", "8f", 0.2741, 0.2474, 0.2298], ["Bi", "2a", 0, 0, 0.5106], ["Bi", "2b", 0.5, 0, -0.0188], ["Bi", "2b", 0.5, 0, 0.4888], ["O", "2a", 0, 0, 0.2743], ["O", "2b", 0.5, 0, 0.2231], ["O", "2b", 0.5, 0, 0.7415], ["O", "4c", 0.25, 0, 0.5144], ["O", "4c", 0.2698, 0, -0.0279], ["O", "4d", 0, 0.2136, 0.6344], ["O", "4e", 0.5, 0.2415, -0.0107]], "relaxed_in": "r²SCAN", "starting_structure": "a calculated one from the Materials Project"}, "ground_state": {"method": "r²SCAN", "program": "dft", "energy_above_hull_meV_per_atom": 75}, "notes_on_the_results": {"notes": ["By their coarse meshes of k-points, the list's energies can be several meV off.", "Spins are opposed in all of the O1–O6 pairs at 2.79 Å and in none at 3.68 Å. The spins form (102) layers 1.1 to 2.9 Å apart, two up and two down.", "This is the lowest state found from ten collinear starts. The list's distances and energies, per magnetic atom, are from rougher runs with fewer k-points, on the structure relaxed from parallel spins. With the two compared states relaxed and with the full k-points, this state lies 6.9 meV per magnetic atom below parallel spins. The list leaves out further states, from +0.7 up. The atoms that count as magnetic here are 3/11 of the O.", "By the formula's charges, its Bi has a partly filled s shell, so in the real crystal those ions may split into two valences, and have no moments. In our tests the lowest forms of BaBiO₃, SrBiO₃ and BiO₂ had two Bi sites and no moments."]}}